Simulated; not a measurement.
{"formula": "TeSO4", "space_group": "C2/c", "property": "effective masses", "method": {"name": "r²SCAN+rVV10 without spin–orbit coupling or phonons, as the bare bands' conductivity masses, averaged over each edge's carriers at 300 K", "program": "The DFT code and BoltzTraP2 26.3.1", "known_error": "In our tests against HSE06 with spin–orbit coupling, r²SCAN's mean masses were 8% off for the electrons of 12 semiconductors and 13% off for the holes of nine, which were mostly too light."}, "notes": ["A carrier's mass is the harmonic mean over directions.", "The distance to the next band is the least at one k-point, among the states within 0.1 eV of the edge.", "Coordinates of k are in the reciprocal axes of the conventional cell.", "The remaining notes are on the crystal's structure and ground state.", "The gap in r²SCAN+rVV10 is typically 20 to 30% too narrow, by our tests."], "values": {"electron_mass_mₑ": 2.1, "electron_masses_by_direction_mₑ": {"at 2° from the normal to the bc plane": 0.93, "along b": 3.2, "at 2° from c": 26}, "electron_density_of_states_mass_mₑ": 5.5, "effective_density_of_conduction_states_at_300_K_per_cm3": 3.2e+20, "conduction_bottom_at": "Γ", "distance_to_the_next_conduction_band_eV": 0.28, "hole_mass_mₑ": 2.6, "hole_masses_by_direction_mₑ": {"at 4° from the normal to the ab plane": 1.5, "along b": 2.9, "at 4° from a": 6.8}, "hole_density_of_states_mass_mₑ": 3.1, "effective_density_of_valence_states_at_300_K_per_cm3": 1.4e+20, "valence_top_at": "zone-boundary point k = (0, 1, 0)", "distance_to_the_next_valence_band_eV": 0.61}, "structure": {"cell": {"a": 7.769, "b": 12.045, "c": 5.235, "beta": 113.85}, "sites": [["Te", "4e", 0, 0.0704, 0.25], ["S", "4e", 0, 0.3994, 0.25], ["O", "8f", 0.091, 0.3349, 0.5028], ["O", "8f", 0.1564, 0.0345, 0.6704]], "relaxed_in": "r²SCAN+rVV10", "starting_structure": "a calculated one from the Alexandria database"}, "ground_state": {"method": "r²SCAN+rVV10", "program": "dft", "energy_above_hull_meV_per_atom": 163, "magnetic_order": "none"}, "notes_on_the_results": {"notes": ["The remaining notes are on the crystal's structure and ground state.", "Another structure of this formula, one built by analogy with a form of TeSeO₄, in space group Ima2, whose strongest bonds, judged by their lengths, form a three-dimensional network, lies 72 meV per atom below the crystal."]}, "run_times": {"this_property": ["r²SCAN+rVV10 single point with band energies, 5 runs (12 atoms, 45 k-points): from 9 s (bands at 74 k-points) to 20 s (bands at 297 k-points) on 16 vCPUs (AMD EPYC), summing to 75 s.", "r²SCAN+rVV10 single point with band energies (12 atoms, 45 k-points, bands at 1 k-point): 9 s on 4 vCPUs (AMD EPYC).", "BoltzTraP2, band interpolation and Boltzmann transport (12 atoms, 3 bands, 588 irreducible k-points): 6 s on 4 vCPUs (Intel Xeon).", "Together these used 21 vCPU-minutes."]}}